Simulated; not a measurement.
{"formula": "Y2Br2Cl", "space_group": "C2/m", "property": "orbital make-up of the electronic states", "method": {"name": "r²SCAN+rVV10, with Löwdin's projections of the states", "program": "our DFT code", "known_error": "In our tests on 61 crystals, our DFT code and VASP agreed within 0.05 eV on a centre and 1 point on a share nine times in ten, but another choice of orbitals often changes a share by 10 to 60% of itself, and typically moves a centre by 0.1 eV, or by 0.3 for an early metal's d and 0.7 for a metal's p."}, "notes": ["Our DFT code projects the states on free atoms' orbitals, made orthogonal by Löwdin's method, and our own script averages over energy, so counts and shares are approximate.", "A shell's centre is the mean energy of the middle 80% of its filled states, over all its element's atoms, and its marks are the means around their 10% and 90% points. Its count includes its share of the bonds, so a formally empty shell has one too.", "Energies are from the valence-band top, and states are counted down to −17 eV. A shell may have gaps between its marks, so its centre is a mean and needn't be a level. Weight in a distant band can pull a mark far out, and the centre too.", "The shares of the highest filled and the lowest empty state are means over any states that are degenerate with them. Those within 0.3 eV can differ, since a flatter band nearby can outweigh that state.", "The rest of the states lies in shells that aren't named, such as most elements' outer s, or in no orbital, as between the atoms. Most metals' empty p shells aren't projected on, so their neighbours' counts and shares take in part of that weight.", "The d shell of Y is wide enough to take in part of the neighbours' states, so its weight in the filled states can be too high.", "These states are calculated without spin–orbit coupling, which would split Br 4p."], "caution": "The crystal's structure or ground state is in some doubt; see the notes after the results.", "values": {"filled_shells": {"Y 4d": {"electrons_per_atom": 1.8, "centre_eV": -2.43, "lower_mark_eV": -7.6, "upper_mark_eV": -0.1}, "Br 4p": {"electrons_per_atom": 5.3, "centre_eV": -4.79, "lower_mark_eV": -6.0, "upper_mark_eV": -3.7}, "Cl 3p": {"electrons_per_atom": 5.4, "centre_eV": -6.14, "lower_mark_eV": -7.0, "upper_mark_eV": -4.9}}, "shares_within_0.3_eV_of_the_valence_band_top_percent": {"Y 4d": 81, "Br 4p": 4, "Cl 3p": 2, "the rest": 13}, "shares_within_0.3_eV_of_the_conduction_band_bottom_percent": {"Y 4d": 86, "Br 4p": 4, "Cl 3p": 2, "the rest": 9}, "shares_of_the_highest_filled_state_percent": {"Y 4d": 83, "Cl 3p": 2, "Br 4p": 2, "the rest": 12}, "shares_of_the_lowest_empty_state_percent": {"Y 4d": 85, "Br 4p": 2, "Cl 3p": 1, "the rest": 12}}, "structure": {"cell": {"a": 15.472, "b": 3.896, "c": 10.313, "beta": 117.35}, "sites": [["Y", "4i", 0.0887, 0, 0.4524], ["Y", "4i", 0.3655, 0, 0.2137], ["Br", "4i", 0.1557, 0, 0.0154], ["Br", "4i", 0.4461, 0, 0.772], ["Cl", "4i", 0.2767, 0, 0.3889]], "relaxed_in": "r²SCAN+rVV10", "starting_structure": "a calculated one from the Open Quantum Materials Database"}, "ground_state": {"method": "r²SCAN+rVV10", "program": "our DFT code", "energy_above_hull_meV_per_atom": 0, "magnetic_order": "none"}, "notes_on_the_results": {"notes": ["The remaining notes are on the crystal's structure and ground state.", "The crystal's strongest bonds, judged by their lengths, formed layers before its relaxation, and now form a three-dimensional network.", "At its size, the gap in r²SCAN+rVV10 is typically 20 to 40% too narrow, by our tests, and can be under half the real one."]}, "run_times": {"this_property": ["Our DFT code, r²SCAN+rVV10 single point with density of states (10 atoms, 8×8×8 k-mesh, 15×15×15 k-mesh for the density of states): 2.5 min on 16 vCPUs (Intel Xeon)."]}}